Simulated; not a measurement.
{"formula": "AgCl", "space_group": "Fm-3m", "property": "the elastic constants, and the bulk, shear and Young's moduli, in a hybrid", "method": {"name": "small strains in a hybrid, starting from the crystal as relaxed in HSEsol", "program": "dft", "run_in": "HSEsol", "as_run": ["The DFT code strained the relaxed crystal in HSEsol. Its stresses are corrected for a coarse k-mesh by runs of r²SCAN."], "in_general": "The crystal is strained slightly along each independent direction, in the hybrid that relaxed it and its own magnetic order. Each cell's atoms are relaxed on a coarse k-mesh, and r²SCAN's change of stress on a fine one corrects for that, except in a magnetic or correlated insulator, or where a strain nearly closes r²SCAN's gap. The moduli are Hill's means at 0 K. The DFT code relaxes the crystal and each strained cell's atoms, and gives the stresses. Our own scripts combine them and fit the constants."}, "notes": ["The DFT code strained the relaxed crystal in HSEsol. Its stresses are corrected for a coarse k-mesh by runs of r²SCAN."], "values": {"bulk_modulus_in_GPa": 53, "shear_modulus_in_GPa": 9, "Young's_modulus_in_GPa": 27}, "structure": {"cell": {"a": 5.483}, "sites": [["Ag", "4a", 0, 0, 0], ["Cl", "4b", 0.5, 0.5, 0.5]], "relaxed_in": "HSEsol", "starting_structure": "a measured one from the Crystallography Open Database"}, "notes_on_the_results": {"notes": ["Elastic constants in GPa (atoms relaxed under strains of about 1%): C₁₁ = 73.6, C₁₂ = 42.9, C₄₄ = 6.8.", "A polycrystal, by Hill's mean: bulk modulus 53.1 GPa, shear modulus 9.5 GPa, Young's modulus 26.9 GPa, Poisson's ratio 0.42.", "Held at the hybrid's lattice and not its own, and with its atoms relaxed, r²SCAN gives a bulk modulus of 60.0 GPa and a shear modulus of 8.7 GPa."]}, "run_times": {"this_calculation": ["r²SCAN relaxation in a fixed cell for the elastic constants, 3 runs (2 atoms, 432 k-points, 1 step): 3 to 6 s each on 4 vCPUs (AMD EPYC), summing to 15 s.", "HSEsol relaxation in a fixed cell for the elastic constants, 2 runs (2 atoms, 5×5×5 k-mesh, 1 step): 5 to 12 s each on 16 vCPUs (AMD EPYC).", "r²SCAN single point for the elastic constants, 4 runs (2 atoms): from 2 s (5×5×5 k-mesh) to 4 s (432 k-points) on 4 vCPUs (AMD EPYC), summing to 12 s.", "Together these used 6.3 vCPU-minutes."]}}